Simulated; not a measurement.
{"property": "hyperfine couplings of a paramagnetic defect, as ESR and ENDOR would see them", "host": "wurtzite AlN", "formula": "AlN", "defect": "C on a site of N next to Zn on a site of Al", "symbol": "C_N–Zn_Al", "charge": -1, "spin_S": "1/2", "method": "Every coupling is calculated by DFT, and not measured, in the plane-wave PAW program VASP 6.6.1 (a patched build), with the tensors as in Szász, Hornos, Marsman and Gali (Phys. Rev. B 88, 075202). Each is under its method's name: the screened hybrid HSE06; DD-PBE0, an unscreened hybrid with a share of 1/ε∞ = 0.236 of exact exchange (with ε∞ from r²SCAN in our DFT code); the meta-GGA r²SCAN; or the GGA PBEsol. With less exact exchange a trapped carrier tends to spread further. The cell has 160 sites, on r²SCAN's lattice from our DFT code, with the Γ point alone, a cutoff of 400 eV and the PAW files Al_GW, C, N and Zn_GW. The starting structure and the spin came from an earlier search over sites, shapes and spins, in r²SCAN and HSE06 in our DFT code. HSE06 relaxed it at that spin, aiming at forces under 0.05 eV/Å. Each method was then made self-consistent at that one structure and spin, from HSE06's orbitals. To show the one k-point's error, which is probably smaller in the hybrids, PBEsol was also run on a 2×2×2 Monkhorst–Pack mesh. The contact term includes VASP's perturbative term for the core's polarisation at C and N, which VASP finds with a GGA's potential in every method. It leaves out the frozen core's polarisation at Al and Zn. The calculation is scalar-relativistic, with no spin–orbit coupling, and so has no g shift and no orbital term. It has no vibrations either. Nuclear spins, moments and abundances are from EasySpin's table, after Stone (IAEA INDC(NDS)-0658 and 0650). For Zn the quadrupole moment is from Stone's later table (INDC(NDS)-0833).", "lab_check": "For nuclei other than transition-metal guests' own, the method passed its check against 73 measured couplings of 45 centres: HSE06's median error in a coupling's size was 7%, with 65 within 30%. DD-PBE0's was 7%, r²SCAN's 10% and PBEsol's 19%. HSE06's median error in 16 measured quadrupole couplings' sizes was 8%, and 58 of 71 centres had the point group of their source's model. Signs weren't checked, and many of the measured values were read from abstracts or from others' tables. Another 8 measured centres have no finished calculation.", "known_error": "In tests in HSE06 on a few centres, the largest coupling of the atom with the most spin changed by up to 7% in a cell twice as large (5 centres, in SiC, AlN, Si₃N₄ and HfO₂), by up to 3% with a higher cutoff and finer grids (9 centres), and by under 1% when relaxed further (10). In the first two of those tests, weaker couplings changed by up to 11% and 6%. All of those were at the Γ point. For five more centres in smaller cells of InGaZnO₄, In₂O₃ and ZnO, three of them at a mean-value point, the higher cutoff and finer grids changed none by over 4%. In narrower gaps the spin reaches further, and the errors are larger: for Se⁺ in Si, in PBEsol, 512 sites on a mesh changed the nearest Si's coupling by about 20%, and a weaker one by over a factor of two. Each PAW file was tested on a few small radicals or free ions, against all-electron X2C in PySCF in the same functional, with the coupling's operator by our own code. Each isotope below has VASP's error in a for the worst test with s-like spin, and for the worst with pure p or d spin, whose a comes from polarisation alone, where there was such a test. Those errors are percentages of the all-electron HSE06 value, and a positive one lies on the side away from zero. With p or d spin, much of r²SCAN's and PBEsol's difference from HSE06 in a is this error in the core's treatment, so b and the atoms' spins compare the functionals more fairly. The field gradients weren't tested in that way. Quadrupole couplings of B, Zn, Ga, Ge and In may be somewhat off. Searching 61 defects again, with three times the random moves, found a lower state at 7 of their 183 stable charges (4%).", "definitions": "Couplings are for H = S·A·I, with the state's whole spin S, and include the sign of the isotope's magnetic moment. The isotropic part a is the contact term. The axial part b is half of the dipolar principal value of largest size, so an axial tensor has a + 2b along its axis and a − b across it. At g = 2, 28.0 MHz splits a line by 1 mT. Vzz is the electric field gradient's principal value of largest size, and η is |Vxx − Vyy|/|Vzz|. In the methods other than HSE06, b and Vzz are from the principal values whose axes lie nearest to HSE06's. An atom's spin is the net spin, in electrons, of all the space that is nearer to it than to any other atom, so a vacancy's is shared among its neighbours. The parts by angular momentum are those within its PAW sphere, which misses much of a diffuse orbital and can take in some of a neighbour's. Places are in Å from the defect's middle. They and the axes are in the Cartesian frame of the primitive cell below. A small v is a vacancy.", "notes": ["The a of Zn is rough here, as it leaves out the core's polarisation. VASP's term for that is 21% of it in PBEsol.", "The quadrupole coupling of Al may be somewhat too small, through its PAW file."], "structure_in_HSE06": {"in_words": "One C lies on a 4-fold site of N, with 3 Al at 1.91 Å and 1 Zn at 2.12 Å. One Zn lies on a 4-fold site of Al, with 3 N at 2.00 Å and 1 C at 2.12 Å. Those two atoms are 2.12 Å apart.", "atoms_as_element_x_y_z_spin": ["C 0.00 0.00 1.06 0.60", "Zn 0.00 0.00 -1.06 0.11", "Al 1.61 0.93 1.49 0.01", "Al -1.61 0.93 1.49 0.01", "Al 0.00 -1.86 1.49 0.01", "N -1.66 0.96 -1.62 0.04", "N 1.66 0.96 -1.62 0.04", "N 0.00 -1.92 -1.62 0.04"]}, "spin_on_all_atoms_by_element": {"HSE06": {"Al": 0.05, "C": 0.6, "N": 0.24, "Zn": 0.11}, "DD-PBE0": {"Al": 0.05, "C": 0.59, "N": 0.24, "Zn": 0.11}, "r²SCAN": {"Al": 0.05, "C": 0.58, "N": 0.26, "Zn": 0.11}, "PBEsol": {"Al": 0.07, "C": 0.52, "N": 0.3, "Zn": 0.11}, "PBEsol on the mesh": {"Al": 0.07, "C": 0.52, "N": 0.3, "Zn": 0.11}}, "isotopes": {"¹³C": {"I": "1/2", "γ/2π_MHz/T": 10.708, "natural_abundance_percent": 1.07, "tests_on_radicals": {"with s-like spin": {"all_electron_a_in_HSE06_MHz": 288, "VASP's_error_percent": {"HSE06": 1, "r²SCAN": 9, "PBEsol": 5}}, "with pure p spin": {"all_electron_a_in_HSE06_MHz": 83.2, "VASP's_error_percent": {"HSE06": 5, "r²SCAN": 40, "PBEsol": 19}}, "VASP's_error_in_b_in_HSE06_percent": 3}}, "⁶⁷Zn": {"I": "5/2", "γ/2π_MHz/T": 2.669, "Q_barn": 0.122, "natural_abundance_percent": 4.1, "tests_on_radicals": {"with s-like spin": {"all_electron_a_in_HSE06_MHz": 577, "VASP's_error_percent": {"HSE06": -2, "r²SCAN": -1, "PBEsol": 0}}, "VASP's_error_in_b_in_HSE06_percent": 3}}, "²⁷Al": {"I": "5/2", "γ/2π_MHz/T": 11.103, "Q_barn": 0.1466, "natural_abundance_percent": 100.0, "tests_on_radicals": {"with s-like spin": {"all_electron_a_in_HSE06_MHz": 640, "VASP's_error_percent": {"HSE06": -1, "r²SCAN": -5, "PBEsol": 0}}, "with pure p spin": {"all_electron_a_in_HSE06_MHz": -118, "VASP's_error_percent": {"HSE06": 4, "r²SCAN": 11, "PBEsol": -4}}, "VASP's_error_in_b_in_HSE06_percent": 0}}, "¹⁴N": {"I": "1", "γ/2π_MHz/T": 3.078, "Q_barn": 0.02044, "natural_abundance_percent": 99.632, "tests_on_radicals": {"with s-like spin": {"all_electron_a_in_HSE06_MHz": 127, "VASP's_error_percent": {"HSE06": 2, "r²SCAN": 13, "PBEsol": 5}}, "with pure p spin": {"all_electron_a_in_HSE06_MHz": 26.2, "VASP's_error_percent": {"HSE06": 6, "r²SCAN": 67, "PBEsol": 22}}, "VASP's_error_in_b_in_HSE06_percent": 3}}}, "about_the_shells": "No symmetry was imposed on the runs. The approximate point group has those of the crystal's operations that keep the nearby atoms within 0.07 Å (0.2 Å in a flexible network, if its bonds match), and the main spins and their couplings within 15%, in HSE06 or on a mesh if one was run. Spins and tensors are averaged over it, since the supercell and its k-point often have less symmetry than the defect. Where they split like nuclei by more than that, the group found is too low. A shell is the nuclei of one element that lie about as far from the defect's middle and whose principal values match within about 5% of the largest, by symmetry or by chance. Its values are their mean, and its place, neighbours and axis are those of one of them. Only the defect's own atoms, those with the most spin and the most strongly coupled are given, and none that lies nearly as close to the defect's image in the next cell. The values are for one frozen structure, whose spin can be gathered on fewer atoms than ESR finds. A real centre that hops or tunnels between like distortions shows their average, and one on another of the host's sites may differ.", "approximate_point_group": "C3v", "shells": [{"nucleus": "¹³C", "count": 1, "role": "the defect's own and the one with the most spin in HSE06", "place_Å": "0.00 0.00 1.06", "neighbours": "3 Al at 1.91 Å and 1 Zn at 2.12 Å", "spin_on_each_atom": {"HSE06": 0.597, "DD-PBE0": 0.595, "r²SCAN": 0.579, "PBEsol": 0.517, "PBEsol on the mesh": 0.518}, "spin_in_its_sphere_in_HSE06": {"s": 0.013, "p": 0.294}, "isotropic_a_MHz": {"HSE06": 23.6, "DD-PBE0": 22.6, "r²SCAN": 66.1, "PBEsol": 28.2, "PBEsol on the mesh": 28.0}, "core's_part_of_a_in_HSE06_MHz": -58.6, "axial_b_MHz": {"HSE06": 52.4, "DD-PBE0": 52.2, "r²SCAN": 52.2, "PBEsol": 45.1, "PBEsol on the mesh": 45.2}, "principal_values_in_HSE06_MHz": [128, -28.8, -28.8], "axis_of_b_in_HSE06": "0.00 0.00 1.00"}, {"nucleus": "⁶⁷Zn", "count": 1, "role": "the defect's own", "place_Å": "0.00 0.00 -1.06", "from_the_nearest_atom_with_the_most_spin_Å": 2.12, "neighbours": "3 N at 2.00 Å and 1 C at 2.12 Å", "spin_on_each_atom": {"HSE06": 0.107, "DD-PBE0": 0.107, "r²SCAN": 0.11, "PBEsol": 0.114, "PBEsol on the mesh": 0.114}, "spin_in_its_sphere_in_HSE06": {"s": 0.005, "p": 0.059, "d": 0.031}, "isotropic_a_MHz": {"HSE06": 10.2, "DD-PBE0": 9.46, "r²SCAN": 2.89, "PBEsol": 10.3, "PBEsol on the mesh": 10.2}, "axial_b_MHz": {"HSE06": 14.2, "DD-PBE0": 14.3, "r²SCAN": 14.8, "PBEsol": 15.0, "PBEsol on the mesh": 15.0}, "principal_values_in_HSE06_MHz": [38.7, -4.07, -4.07], "axis_of_b_in_HSE06": "0.00 0.00 1.00", "quadrupole_coupling_eQVzz/h_MHz": {"HSE06": 24.6, "DD-PBE0": 24.7, "r²SCAN": 24.9, "PBEsol": 24.3, "PBEsol on the mesh": 24.3}, "η_in_HSE06": 0.0}, {"nucleus": "²⁷Al", "count": 3, "place_Å": "1.61 0.93 1.49", "from_the_nearest_atom_with_the_most_spin_Å": 1.91, "neighbours": "3 N at 1.89 to 1.92 Å and 1 C at 1.91 Å", "spin_on_each_atom": {"HSE06": 0.01, "DD-PBE0": 0.01, "r²SCAN": 0.007, "PBEsol": 0.011, "PBEsol on the mesh": 0.011}, "spin_in_its_sphere_in_HSE06": {"s": -0.003, "p": -0.002, "d": 0.006}, "isotropic_a_MHz": {"HSE06": -25.8, "DD-PBE0": -25.5, "r²SCAN": -27.1, "PBEsol": -20.8, "PBEsol on the mesh": -21.0}, "axial_b_MHz": {"HSE06": 1.87, "DD-PBE0": 1.86, "r²SCAN": 1.59, "PBEsol": 1.6, "PBEsol on the mesh": 1.61}, "principal_values_in_HSE06_MHz": [-27.9, -27.3, -22.0], "axis_of_b_in_HSE06": "0.82 0.47 -0.32", "quadrupole_coupling_eQVzz/h_MHz": {"HSE06": -7.95, "DD-PBE0": -7.97, "r²SCAN": -7.96, "PBEsol": -7.93, "PBEsol on the mesh": -7.86}, "η_in_HSE06": 0.58}, {"nucleus": "¹⁴N", "count": 3, "place_Å": "1.58 0.91 3.41", "from_the_nearest_atom_with_the_most_spin_Å": 2.97, "neighbours": "4 Al at 1.88 to 1.92 Å", "spin_on_each_atom": {"HSE06": 0.034, "DD-PBE0": 0.034, "r²SCAN": 0.036, "PBEsol": 0.038, "PBEsol on the mesh": 0.038}, "spin_in_its_sphere_in_HSE06": {"s": 0.002, "p": 0.023}, "isotropic_a_MHz": {"HSE06": 6.0, "DD-PBE0": 5.95, "r²SCAN": 6.81, "PBEsol": 4.88, "PBEsol on the mesh": 4.94}, "core's_part_of_a_in_HSE06_MHz": -1.7, "axial_b_MHz": {"HSE06": 1.88, "DD-PBE0": 1.88, "r²SCAN": 2.0, "PBEsol": 2.01, "PBEsol on the mesh": 2.0}, "principal_values_in_HSE06_MHz": [9.77, 4.15, 4.09], "axis_of_b_in_HSE06": "0.53 0.31 0.79", "quadrupole_coupling_eQVzz/h_MHz": {"HSE06": 0.11, "DD-PBE0": 0.11, "r²SCAN": 0.11, "PBEsol": 0.1, "PBEsol on the mesh": 0.1}, "η_in_HSE06": 0.09}, {"nucleus": "¹⁴N", "count": 3, "place_Å": "-1.66 0.96 -1.62", "from_the_nearest_atom_with_the_most_spin_Å": 3.3, "neighbours": "3 Al at 1.85 to 1.86 Å and 1 Zn at 2.00 Å", "spin_on_each_atom": {"HSE06": 0.042, "DD-PBE0": 0.042, "r²SCAN": 0.045, "PBEsol": 0.05, "PBEsol on the mesh": 0.05}, "spin_in_its_sphere_in_HSE06": {"s": 0.002, "p": 0.029}, "isotropic_a_MHz": {"HSE06": 4.72, "DD-PBE0": 4.67, "r²SCAN": 5.69, "PBEsol": 3.79, "PBEsol on the mesh": 3.67}, "core's_part_of_a_in_HSE06_MHz": -2.13, "axial_b_MHz": {"HSE06": 2.3, "DD-PBE0": 2.31, "r²SCAN": 2.49, "PBEsol": 2.58, "PBEsol on the mesh": 2.55}, "principal_values_in_HSE06_MHz": [9.32, 2.43, 2.41], "axis_of_b_in_HSE06": "0.54 -0.31 0.78", "quadrupole_coupling_eQVzz/h_MHz": {"HSE06": 0.59, "DD-PBE0": 0.6, "r²SCAN": 0.65, "PBEsol": 0.71, "PBEsol on the mesh": 0.71}, "η_in_HSE06": 0.57}, {"nucleus": "²⁷Al", "count": 3, "place_Å": "-1.56 0.90 -3.48", "from_the_nearest_atom_with_the_most_spin_Å": 4.89, "neighbours": "4 N at 1.86 to 1.90 Å", "spin_on_each_atom": {"HSE06": 0.003, "DD-PBE0": 0.004, "r²SCAN": 0.004, "PBEsol": 0.005, "PBEsol on the mesh": 0.005}, "spin_in_its_sphere_in_HSE06": {"p": 0.001, "d": 0.001}, "isotropic_a_MHz": {"HSE06": 4.17, "DD-PBE0": 4.33, "r²SCAN": 4.87, "PBEsol": 5.91, "PBEsol on the mesh": 6.28}, "axial_b_MHz": {"HSE06": 0.8, "DD-PBE0": 0.81, "r²SCAN": 0.89, "PBEsol": 1.03, "PBEsol on the mesh": 1.01}, "principal_values_in_HSE06_MHz": [5.77, 3.49, 3.25], "axis_of_b_in_HSE06": "-0.17 0.10 0.98", "quadrupole_coupling_eQVzz/h_MHz": {"HSE06": -1.75, "DD-PBE0": -1.75, "r²SCAN": -1.62, "PBEsol": -1.61, "PBEsol on the mesh": -1.64}, "η_in_HSE06": 0.35}, {"nucleus": "²⁷Al", "count": 1, "place_Å": "0.00 0.00 3.93", "from_the_nearest_atom_with_the_most_spin_Å": 2.86, "neighbours": "4 N at 1.89 to 1.93 Å", "spin_on_each_atom": {"HSE06": 0.005, "DD-PBE0": 0.005, "r²SCAN": 0.004, "PBEsol": 0.006, "PBEsol on the mesh": 0.006}, "spin_in_its_sphere_in_HSE06": {"p": -0.002, "d": 0.001}, "isotropic_a_MHz": {"HSE06": -2.09, "DD-PBE0": -1.94, "r²SCAN": -2.07, "PBEsol": 2.33, "PBEsol on the mesh": 2.34}, "axial_b_MHz": {"HSE06": 0.47, "DD-PBE0": 0.47, "r²SCAN": 0.39, "PBEsol": 0.56, "PBEsol on the mesh": 0.55}, "principal_values_in_HSE06_MHz": [-2.56, -2.56, -1.15], "axis_of_b_in_HSE06": "0.00 0.00 1.00", "quadrupole_coupling_eQVzz/h_MHz": {"HSE06": 4.05, "DD-PBE0": 4.05, "r²SCAN": 3.99, "PBEsol": 3.94, "PBEsol on the mesh": 3.92}, "η_in_HSE06": 0.0}, {"nucleus": "²⁷Al", "count": 6, "place_Å": "-3.12 0.01 -1.00", "from_the_nearest_atom_with_the_most_spin_Å": 3.74, "neighbours": "4 N at 1.85 to 1.90 Å", "spin_on_each_atom": {"HSE06": -0.001, "DD-PBE0": -0.001, "r²SCAN": -0.001, "PBEsol": 0.0, "PBEsol on the mesh": 0.0}, "isotropic_a_MHz": {"HSE06": -1.21, "DD-PBE0": -1.2, "r²SCAN": -1.38, "PBEsol": -1.38, "PBEsol on the mesh": -1.38}, "axial_b_MHz": {"HSE06": 0.32, "DD-PBE0": 0.32, "r²SCAN": 0.32, "PBEsol": 0.31, "PBEsol on the mesh": 0.32}, "principal_values_in_HSE06_MHz": [-1.59, -1.47, -0.56], "axis_of_b_in_HSE06": "0.87 0.05 0.48", "quadrupole_coupling_eQVzz/h_MHz": {"HSE06": -3.95, "DD-PBE0": -3.96, "r²SCAN": -3.81, "PBEsol": -3.8, "PBEsol on the mesh": -3.77}, "η_in_HSE06": 0.38}], "agreement_between_methods": {"about": "Each is against HSE06. The overlap is 1 − Σ|s − s′|/Σ(|s| + |s′|) over all atoms, and is 1 where their spins are the same. The counts and the mean are over the shells above that have a principal value of 5 MHz or more in HSE06, and the mean is of the changes' sizes, in the principal value whose axis lies nearest to that of HSE06's largest. DD-PBE0 has nearly HSE06's share of exact exchange in this host, so their agreement is little test.", "DD-PBE0": {"overlap_of_the_atoms'_spins": 1.0, "shells_with_the_same_sign_of_a": "6 of 6", "same_strongest_shell": true, "mean_change_in_the_largest_principal_value_percent": 1}, "r²SCAN": {"overlap_of_the_atoms'_spins": 0.97, "shells_with_the_same_sign_of_a": "6 of 6", "same_strongest_shell": true, "mean_change_in_the_largest_principal_value_percent": 15}, "PBEsol": {"overlap_of_the_atoms'_spins": 0.92, "shells_with_the_same_sign_of_a": "6 of 6", "same_strongest_shell": true, "mean_change_in_the_largest_principal_value_percent": 14}}, "host_crystal": {"space_group": "P6_3mc", "primitive_cell_Å": ["3.1071 0.0000 0.0000", "-1.5536 2.6908 0.0000", "0.0000 0.0000 4.9789"], "supercell_matrix": [[-4, 0, 0], [1, -2, 2], [2, 5, 0]], "nearest_image_Å": 12.4}, "run_times": ["a rough start in PBEsol or PBEsol+U, an HSE06 relaxation, and the couplings in HSE06 and then in the three other methods, and in PBEsol on a mesh, in VASP (160 atoms): 3,203 s on 16 vCPUs (AMD EPYC)."]}